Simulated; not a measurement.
{"material": "amorphous SiO₂/largely crystalline HfO₂ with an oxide layer of 50% Nb and 50% Sc, at 10.9×10¹⁴ cations/cm²", "family": "thinner and thicker dipole layers between amorphous silica and largely crystalline hafnia", "design": {"dopant": "Nb", "codopant": "Sc", "share": 50, "cations": 12}, "added_cations_1e14_per_cm2": {"Nb": 5.44, "Sc": 5.44}, "method": "Learned potentials made this structure. NEP89 quenched the two films, and PET-MAD relaxed them, and then, with every mass set to 25 u, melted the middle of the stack at 5000 K, held it at 3200 K for 4.5 ps, cooled it to 1400 K in 9 ps and then to 100 K, and relaxed it. r²SCAN at 500 eV (PAW, Γ point, dipole correction) then relaxed it for up to 12 steps, towards 0.12 eV/Å. Atoms tagged 0 stayed where the potentials put them, and those tagged 2 moved as one body. The undoped stacks' and crystalline oxides' values were calculated beforehand in the DFT code, with the same PAW files. A threshold shift is the vacuum step of a blank, which is the same stack with a layer of HfO₂, less this stack's. The blank's layer has as many cations as this one. What HSE06 adds to the blank is taken from a blank with eight. No cell was tested for whether bonds still join the silica to the hafnia.", "check_against_measurements": "At this dose the method failed its check. With La, Al and Y, mean shifts from the blank were 0.37 V off, where predicting no shift gives 0.29, though the three came out in the measured order. From the stack with no layer, which wasn't the check's zero, they were 0.20 V off. The measured values were interpolated or scaled from other doses, and the other elements and quantities are unchecked at this one. No measured shift was compared for Nb. Measured with Sc alone, in other stacks: −0.05 V for a whole film of its oxide, with fixed charge taken out (Adachi et al., ECS Transactions 11(4), 157, 2007).", "limits": "There is no silicon channel, gate metal or fixed charge, and the layer was put at the interface by hand. The potentials have no explicit long-range electrostatics. PET-MAD's energies favour large dipoles more than r²SCAN's do, so it probably exaggerates differences between layers. The slab's free faces can set its gap. The melt's height is fixed by an assumed volume for each oxide, which the added thickness mostly repeats.", "note": "This is one small glass. Its step scatters from glass to glass by 0.6 to 1.2 V, depending on the layer, so only the mean of many is a prediction. A state's shares are as the DFT code divides it among the atoms, and another division would give other shares.", "zero_of_the_shifts": "The blank only adds HfO₂ to HfO₂, which should shift nothing, yet its vacuum step lies 0.41 ± 0.05 V from that of the stack with no layer, for an unknown cause. So the zero of these shifts is unsure by about that much, and those from the blank were mostly more negative than the measured ones. This layer's mean shift is negative from the blank and positive from the stack with no layer, so the calculation doesn't show which way it moves a threshold.", "threshold_shift_of_all_cells_V": {"mean": -0.199, "standard_error": 0.065, "cells": 128, "mean_from_the_stack_with_no_layer": 0.211}, "r2SCAN": {"vacuum_step_hafnia_less_silica_eV": -2.687, "slab_gap_eV": 3.128, "highest_filled_state_shares": {"Si": 0.03, "O": 0.96, "Hf": 0.0, "Sc": 0.01, "Nb": 0.0}, "lowest_empty_state_shares": {"Si": 0.0, "O": 0.3, "Hf": 0.02, "Sc": 0.02, "Nb": 0.66}, "threshold_shift_V": 0.104, "largest_force_left_eV_per_angstrom": 0.213, "dopants": {"Nb": {"effective_coordination_number": 4.79, "oxygen_bond_angstrom": 1.92, "share_of_its_oxygens_on_Si": 0.12, "share_of_its_oxygens_on_Hf": 0.36}, "Sc": {"effective_coordination_number": 4.76, "oxygen_bond_angstrom": 2.066, "share_of_its_oxygens_on_Si": 0.25, "share_of_its_oxygens_on_Hf": 0.29}}, "Si_O_Si_bridges": 44, "oxygens_on_one_Si": 8, "O_O_bonds": 0}, "structure_from_the_learned_potentials": {"cell_angstrom": [10.5, 10.5, 31.0], "elements": "Si O O O O O Si O O O O O Si Si O Si O O O Si O O O Si O Si Si Si O O Si Si O Si Si Si O O O Si Si O Si O O Si O O O O O Si O Si O O O O Si O Si O Si O O O O O O O O O O O O O O O Hf Hf O O O O O Hf Hf Hf Hf O O O O O O O Hf O Hf Hf O Hf O Hf Hf O O O O O Hf O O O O O O Hf O O O Hf O O Hf Hf O Hf O O Hf O Hf Hf O Hf O O O O O O Hf Hf O O O O O Sc O Nb O Sc Nb O O O O O O Sc Sc Nb Nb O O O O O O Nb Sc Nb O O O Sc O O", "tags": "110111110011111110000100100001110110001000001000001010101010001011100111111222121221212111212211212222212221112112122112121111122212212211122211111111111111111111111111111111111111", "positions_angstrom": [[0.805, 1.899, 11.515], [1.036, 3.453, 11.141], [5.498, 1.942, 7.904], [5.194, 7.352, 11.9], [9.377, 1.443, 15.099], [3.572, 8.055, 10.033], [2.555, 6.882, 9.535], [9.753, 6.723, 13.564], [8.62, 5.064, 6.804], [3.021, 6.167, 8.11], [4.897, 1.793, 12.429], [9.842, 5.391, 11.306], [5.002, 8.437, 10.725], [6.027, 1.03, 15.108], [1.266, 5.114, 13.048], [8.97, 8.012, 12.903], [9.037, 7.839, 11.255], [2.45, 4.68, 5.901], [6.457, 4.384, 8.133], [3.416, 8.642, 6.365], [3.221, 0.674, 7.544], [8.487, 6.039, 9.15], [1.993, 8.897, 7.161], [6.089, 3.212, 7.082], [7.387, 7.813, 13.262], [8.752, 9.887, 7.426], [2.376, 6.126, 6.596], [6.188, 8.374, 7.916], [5.011, 3.895, 6.078], [3.954, 1.79, 10.013], [2.039, 4.593, 11.714], [5.914, 0.498, 12.354], [9.232, 0.253, 6.127], [8.673, 6.328, 10.711], [10.12, 5.269, 12.921], [0.744, 7.982, 7.688], [3.233, 3.182, 7.897], [9.786, 8.64, 7.599], [1.111, 7.574, 9.219], [7.53, 5.58, 7.92], [8.826, 3.444, 6.706], [0.48, 1.343, 7.744], [0.002, 1.269, 6.185], [3.533, 9.895, 5.335], [2.379, 5.777, 10.684], [3.462, 3.5, 6.298], [7.404, 2.807, 6.234], [4.726, 8.61, 7.298], [8.807, 0.345, 8.746], [3.287, 2.171, 5.391], [5.802, 10.478, 13.909], [3.953, 1.818, 8.446], [2.278, 1.284, 11.794], [2.821, 0.724, 5.938], [3.413, 3.741, 11.919], [9.991, 2.781, 5.778], [7.376, 1.074, 12.084], [9.069, 2.975, 8.248], [6.462, 6.621, 12.61], [6.768, 6.92, 7.498], [9.789, 1.638, 8.805], [0.836, 6.633, 6.758], [3.621, 2.17, 11.549], [7.237, 9.408, 7.252], [5.191, 9.915, 11.38], [10.396, 1.486, 10.264], [4.767, 1.94, 15.57], [3.229, 7.18, 5.684], [1.272, 0.677, 5.424], [9.553, 9.398, 13.474], [7.27, 5.902, 11.393], [6.108, 8.416, 9.527], [0.906, 1.88, 21.789], [8.904, 5.342, 22.065], [8.864, 1.903, 21.963], [9.985, 5.382, 25.616], [1.928, 5.387, 25.655], [7.496, 3.639, 23.847], [2.227, 8.933, 20.084], [0.78, 0.132, 25.236], [5.896, 7.715, 16.943], [10.022, 3.631, 23.658], [1.929, 8.881, 25.655], [3.305, 7.15, 19.993], [4.729, 5.393, 25.597], [10.078, 0.209, 21.562], [3.36, 8.886, 24.121], [10.214, 3.57, 21.564], [2.299, 1.836, 20.259], [3.455, 0.071, 20.055], [4.731, 1.893, 25.599], [10.417, 7.066, 16.613], [10.022, 7.133, 23.659], [4.771, 7.138, 23.638], [7.352, 2.094, 17.991], [8.653, 0.2, 19.978], [8.613, 5.389, 24.143], [0.928, 5.346, 21.654], [8.612, 1.889, 24.143], [0.78, 7.134, 25.238], [7.498, 7.141, 23.848], [6.021, 0.141, 25.23], [4.73, 8.89, 25.595], [2.288, 5.317, 20.133], [0.781, 3.633, 25.238], [2.242, 0.133, 23.837], [4.77, 3.636, 23.642], [9.887, 4.182, 16.917], [0.606, 6.859, 19.62], [6.101, 5.412, 21.909], [6.022, 3.64, 25.23], [1.489, 8.991, 18.144], [3.592, 8.836, 21.947], [7.17, 5.391, 25.66], [6.06, 1.663, 21.145], [2.244, 3.636, 23.84], [9.985, 8.889, 25.615], [7.569, 8.835, 20.264], [3.46, 3.601, 20.099], [1.931, 1.882, 25.655], [10.012, 1.843, 17.821], [6.022, 7.141, 25.227], [6.12, 8.946, 21.655], [2.19, 1.795, 18.201], [4.873, 7.118, 21.469], [7.53, 5.393, 20.501], [8.828, 3.739, 20.091], [3.361, 1.886, 24.123], [7.172, 1.892, 25.665], [7.494, 0.142, 23.849], [4.95, 3.637, 21.47], [7.169, 8.892, 25.661], [3.36, 5.388, 24.123], [4.86, 0.075, 21.538], [2.241, 7.136, 23.836], [8.612, 8.892, 24.141], [8.844, 8.986, 21.986], [0.928, 3.481, 19.82], [3.625, 5.396, 21.887], [4.769, 0.139, 23.642], [9.989, 1.883, 25.611], [10.02, 0.129, 23.656], [10.283, 7.073, 21.631], [7.6, 2.135, 19.869], [0.874, 8.778, 21.558], [2.724, 7.017, 16.243], [3.655, 1.854, 21.977], [10.452, 1.419, 12.798], [1.769, 5.102, 18.141], [8.396, 2.826, 16.515], [1.454, 8.93, 14.598], [1.342, 8.311, 16.277], [8.753, 7.134, 20.341], [5.745, 3.96, 14.721], [0.158, 0.167, 14.529], [3.866, 10.028, 16.928], [6.273, 7.022, 19.897], [2.066, 3.424, 16.302], [9.25, 4.027, 13.467], [4.456, 5.14, 17.744], [10.431, 9.877, 16.33], [8.604, 2.163, 13.261], [2.994, 1.448, 16.352], [5.551, 9.462, 17.357], [3.091, 5.165, 16.534], [3.927, 4.692, 15.012], [6.628, 0.077, 16.296], [6.294, 3.868, 19.915], [0.847, 0.194, 19.942], [6.898, 4.432, 16.266], [8.186, 5.808, 18.343], [0.777, 3.34, 17.763], [6.305, 5.813, 17.48], [9.652, 6.961, 18.331], [6.079, 9.809, 19.138], [6.09, 5.477, 13.631], [1.77, 0.987, 14.918], [10.191, 10.425, 18.247], [7.054, 2.251, 14.699], [8.904, 8.661, 18.372]]}, "structure_after_r2SCAN": {"cell_angstrom": [10.5, 10.5, 31.0], "elements": "Si O O O O O Si O O O O O Si Si O Si O O O Si O O O Si O Si Si Si O O Si Si O Si Si Si O O O Si Si O Si O O Si O O O O O Si O Si O O O O Si O Si O Si O O O O O O O O O O O O O O O Hf Hf O O O O O Hf Hf Hf Hf O O O O O O O Hf O Hf Hf O Hf O Hf Hf O O O O O Hf O O O O O O Hf O O O Hf O O Hf Hf O Hf O O Hf O Hf Hf O Hf O O O O O O Hf Hf O O O O O Sc O Nb O Sc Nb O O O O O O Sc Sc Nb Nb O O O O O O Nb Sc Nb O O O Sc O O", "tags": "110111110011111110000100100001110110001000001000001010101010001011100111111222121221212111212211212222212221112112122112121111122212212211122211111111111111111111111111111111111111", "positions_angstrom": [[0.656, 1.838, 11.619], [0.883, 3.41, 11.31], [5.498, 1.942, 7.904], [5.168, 7.257, 11.849], [9.044, 1.411, 15.188], [3.526, 7.99, 10.052], [2.51, 6.83, 9.536], [9.673, 6.678, 13.664], [8.62, 5.064, 6.804], [3.021, 6.167, 8.11], [4.766, 1.726, 12.442], [9.813, 5.439, 11.358], [4.962, 8.373, 10.71], [5.67, 0.946, 15.118], [1.223, 5.15, 13.088], [8.746, 7.882, 13.043], [8.779, 7.784, 11.394], [2.45, 4.68, 5.901], [6.457, 4.384, 8.133], [3.416, 8.642, 6.365], [3.221, 0.674, 7.544], [8.424, 6.023, 9.207], [1.993, 8.897, 7.161], [6.089, 3.212, 7.082], [7.212, 7.498, 13.455], [8.752, 9.887, 7.426], [2.376, 6.126, 6.596], [6.188, 8.374, 7.916], [5.011, 3.895, 6.078], [3.854, 1.777, 10.022], [1.939, 4.562, 11.745], [5.774, 0.424, 12.387], [9.232, 0.253, 6.127], [8.562, 6.271, 10.776], [10.07, 5.251, 12.967], [0.744, 7.982, 7.688], [3.233, 3.182, 7.897], [9.786, 8.64, 7.599], [1.082, 7.55, 9.221], [7.53, 5.58, 7.92], [8.826, 3.444, 6.706], [0.48, 1.343, 7.744], [0.002, 1.269, 6.185], [3.533, 9.895, 5.335], [2.298, 5.687, 10.656], [3.462, 3.5, 6.298], [7.404, 2.807, 6.234], [4.726, 8.61, 7.298], [8.807, 0.345, 8.746], [3.287, 2.171, 5.391], [5.562, 10.374, 13.926], [3.953, 1.818, 8.446], [2.153, 1.249, 11.858], [2.821, 0.724, 5.938], [3.299, 3.686, 11.974], [9.991, 2.781, 5.778], [7.246, 1.008, 12.19], [9.069, 2.975, 8.248], [6.307, 6.408, 12.622], [6.768, 6.92, 7.498], [9.789, 1.638, 8.805], [0.836, 6.633, 6.758], [3.498, 2.12, 11.558], [7.237, 9.408, 7.252], [5.101, 9.846, 11.383], [10.339, 1.478, 10.294], [4.366, 1.856, 15.506], [3.229, 7.18, 5.684], [1.272, 0.677, 5.424], [9.212, 9.309, 13.632], [7.215, 5.701, 11.474], [6.08, 8.392, 9.53], [0.127, 1.801, 22.004], [8.071, 5.262, 22.282], [8.082, 1.816, 22.202], [9.183, 5.286, 25.86], [1.126, 5.292, 25.899], [6.694, 3.544, 24.091], [1.51, 8.866, 20.338], [-0.022, 0.036, 25.479], [5.389, 7.69, 17.038], [9.22, 3.536, 23.902], [1.127, 8.785, 25.899], [2.536, 7.064, 20.289], [3.927, 5.298, 25.84], [9.331, 0.108, 21.782], [2.558, 8.791, 24.364], [9.436, 3.481, 21.788], [1.565, 1.744, 20.485], [2.751, -0.018, 20.287], [3.929, 1.797, 25.842], [9.746, 6.976, 16.858], [9.22, 7.038, 23.903], [3.968, 7.043, 23.882], [6.826, 2.035, 18.203], [7.973, 0.118, 20.217], [7.811, 5.294, 24.387], [0.131, 5.232, 21.94], [7.81, 1.794, 24.386], [-0.022, 7.038, 25.481], [6.696, 7.046, 24.091], [5.219, 0.046, 25.474], [3.927, 8.795, 25.838], [1.535, 5.231, 20.45], [-0.021, 3.537, 25.481], [1.44, 0.038, 24.081], [3.968, 3.541, 23.886], [9.435, 4.094, 17.097], [-0.181, 6.647, 19.832], [5.297, 5.306, 22.105], [5.22, 3.545, 25.474], [0.848, 8.906, 18.381], [2.796, 8.766, 22.211], [6.367, 5.296, 25.904], [5.297, 1.551, 21.401], [1.442, 3.541, 24.084], [9.183, 8.794, 25.858], [6.814, 8.738, 20.504], [2.724, 3.516, 20.38], [1.129, 1.787, 25.898], [9.537, 1.752, 17.948], [5.22, 7.045, 25.471], [5.344, 8.922, 21.883], [1.646, 1.728, 18.402], [4.104, 7.044, 21.725], [6.714, 5.307, 20.662], [8.09, 3.655, 20.302], [2.559, 1.79, 24.367], [6.37, 1.797, 25.909], [6.692, 0.047, 24.092], [4.207, 3.515, 21.721], [6.367, 8.797, 25.904], [2.558, 5.293, 24.366], [4.091, 0.008, 21.814], [1.439, 7.041, 24.079], [7.81, 8.796, 24.385], [8.066, 8.872, 22.232], [0.207, 3.393, 20.006], [2.831, 5.312, 22.167], [3.967, 0.044, 23.885], [9.187, 1.788, 25.855], [9.218, 0.034, 23.9], [9.478, 6.956, 21.85], [6.877, 2.038, 20.103], [0.074, 8.664, 21.737], [2.12, 6.959, 16.622], [2.858, 1.76, 22.232], [10.267, 1.316, 12.886], [1.282, 5.0, 18.432], [7.926, 2.696, 16.69], [1.023, 8.866, 14.888], [0.687, 8.217, 16.529], [7.999, 7.031, 20.515], [5.368, 3.807, 14.726], [-0.209, 0.095, 14.67], [3.439, 10.068, 17.098], [5.536, 7.025, 20.248], [1.791, 3.469, 16.55], [9.212, 3.988, 13.476], [3.997, 5.279, 18.278], [9.865, 9.794, 16.487], [8.401, 2.174, 13.345], [2.633, 1.437, 16.548], [5.112, 9.442, 17.455], [2.698, 5.199, 16.992], [4.054, 4.991, 15.727], [6.201, 0.057, 16.384], [5.56, 3.697, 20.192], [0.151, 0.116, 20.17], [6.584, 4.244, 16.246], [7.347, 5.752, 18.487], [0.319, 3.264, 17.94], [5.671, 5.673, 17.208], [8.88, 6.844, 18.523], [5.527, 9.768, 19.255], [5.731, 5.238, 13.526], [1.361, 0.934, 15.209], [9.56, 10.339, 18.415], [6.729, 2.152, 14.745], [8.242, 8.586, 18.573]]}, "run_times": ["melt and quench of 2 cells with the learned potential PET-MAD, 64 runs (180 atoms): 2,268 to 5,567 s each on 4 vCPUs (AMD EPYC, Intel Xeon).", "r²SCAN relaxation, 128 runs (180 atoms): 93 to 1,139 s each on 16 vCPUs (AMD EPYC, Intel Xeon).", "HSE06 single point, 4 runs (180 atoms): 490 to 1,133 s each on 16 vCPUs (AMD EPYC, Intel Xeon)."]}